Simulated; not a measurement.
{"film": "amorphous In–Ga–Zn oxide (In:Ga:Zn = 4:2:3)", "defect": "one H in an oxygen vacancy", "method": "Plane-wave PAW DFT in VASP 6.6.1, with the potentials In_d, Ga_d_GW, Zn, O and H, at 450 eV, in a periodic amorphous cell of about 72 metal atoms, made self-consistent at the one k-point (¼, ¼, ¼). Each run begins with a rough one in PBEsol, which in a charged cell gives a BRMIX warning, as it starts from neutral atoms. Every run is a single point at a structure that r²SCAN relaxed in our DFT code, in a cell that a learned potential had quenched. A defect's structure is a minimum from a search about one site. It needn't be the lowest there, nor its charge the stable one. The cell has one defect for about 100 O, and a uniform background cancels any charge. Its O are matched to the perfect film's by the least movement, which also names any vacant site, and a distance from the defect is from the nearest of that site and its H. r²SCAN and LAK are meta-GGAs, and HSE06 is a screened hybrid. A shift is a core electron's binding energy, as XPS sees it, less its element's mean in the perfect cell. An initial-state shift has no hole, and is that of the depth of r²SCAN's 1s level, for the metals too. A shift with the hole comes from the cost in total energy of taking an electron from one atom's O 1s, In 3d, Ga 2p or Zn 2p shell and out of the cell, while the valence electrons relax, without spin, and the atoms and the other core electrons are held. That cost less the 1s level's depth is set against its mean over eight O, or two atoms of that metal, drawn at random from the perfect cell, and the difference is added to the initial-state shift. A defect's cell is aligned with the perfect one on the levels of the half of the atoms that lie furthest from the defect. The atoms described are any hydroxyl's O, the nearest metal to any H on metal and, where electrons are trapped, the nearby metal or pair of metals whose spheres gain most s electrons in r²SCAN. Beside an H, those must also match the metals that hold the electrons in our DFT code. If that leaves no O or no metal, the most changed one is added, which is that within 4 Å whose 1s level the defect moves most, up or down. In, Ga and Zn count as bonded to O within 2.65, 2.35 and 2.5 Å, and to H within 2.45, 2.2 and 2.25, and H to O within 1.3.", "film's_making": "The film is modelled by 6 cubic, periodic and stoichiometric cells of 168 atoms, with no surface and no hydrogen of their own. A learned potential cooled each from a melt, at 10 K/ps from 1,900 to 700 K, at no pressure. 2 more of this film's cells were dropped for beginning to crystallise. r²SCAN relaxed the cells to zero pressure, though a cube keeps a shear stress of about 1 GPa, and aged them: it put a vacancy (neutral, and +2) or a proton at each O, or a hydride beside each metal atom, relaxed, undid that and relaxed again, and kept any form that was over 0.04 eV lower with no O–O or metal–metal bond. A wider search can still find lower ones. A sputtered or ALD film isn't made so, and its structure may differ.", "known_errors": "An initial-state shift can have the wrong sign beside a defect: in our first 450 or so defects, r²SCAN's hole added 0.4 to 1.0 eV at a hydroxyl, and took 0.3 to 1.0 eV from a metal with trapped electrons, 0.2 ± 0.1 from a hydride's metal and 0.1 ± 0.2 from an O beside a vacancy. Beside a charged defect that was alone, with no free carriers, the shifts would be roughly 0.2 eV higher for each positive charge and lower for each negative one, which can be 100% of them, and that isn't added. The few drawn atoms leave the zero of the shifts with a hole unsure by about 0.04 eV, or 8% of a shift of 0.5 eV. In five defects' cells, a cutoff of 600 eV or four k-points moved r²SCAN's shifts by at most 0.01 eV, or 2% of their mean size. Between gases, such shifts were within about 5% of those of PySCF with all electrons, though each metal had only two or three gases. No larger cell was tried, and no second code has repeated a film.", "lab_check": "Against hydroxyls' measured O 1s shifts in eight crystalline hydroxides and oxyhydroxides, r²SCAN's were 14% (0.16 eV) off on average, mostly too small, which passes our bar of 25%. LAK's and HSE06's were 12% off. In amorphous InGaZnO₄, ZnGa₂O₄ and ZnAl₂O₄, seven separations of O 1s from a metal's line, less the same in that metal's own oxide, were 92% (0.23 eV) off in r²SCAN, which misses that bar, though the sources themselves scatter by 0.1 to 0.3 eV. The shifts of metal–metal bonds in GaSe and InSe had the right sign and were 33% too small, but are too few for a test. No shift at a vacancy or a hydride was checked.", "series": "XPS shifts: single H atoms in oxygen vacancies in amorphous In–Ga–Zn oxide (In:Ga:Zn = 4:2:3)", "cell": {"name": "cell 1, site 120", "atoms_with_no_defect": "In32 Ga16 Zn24 O96", "side_Å": 12.83, "film's_density_g/cm³": 6.04}, "charge": "−1", "hydrogen_is": "H on metal", "metals_about_the_vacant_site_in_the_perfect_film": "InGaZn", "atoms_within_4_Å_of_the_defect_or_described_below,_by_their_numbers_in_this_cell,_xyz_in_Å": "the vacant site: 0.33 -0.16 -2.69; H 167: 0.00 0.00 0.00; Ga 44: 0.54 -1.46 0.17; Zn 70: 1.38 0.33 -4.07; In 26: 0.81 1.40 -1.87; Zn 57: 0.76 1.10 1.66; Ga 45: -2.19 1.20 -0.05; O 140: 1.37 -1.55 -4.50; O 106: 2.15 -0.10 1.30; O 82: -0.90 2.21 -0.84; O 163: -2.08 0.32 1.58; O 123: -0.98 -2.47 -0.52; In 22: -2.31 -0.84 -3.20; O 77: -1.30 -0.21 -4.95; In 7: 1.49 -2.77 -2.90; O 116: -2.62 -0.13 -1.30; O 89: 1.81 -2.15 -0.95; O 135: 0.51 -2.46 1.79; O 119: 2.12 2.24 -0.38; O 100: -1.49 -2.75 -3.34; O 108: 0.13 0.00 3.34; O 79: -0.20 2.62 2.12; Zn 58: -0.21 -1.61 -5.70; O 129: 1.05 1.27 -5.80; O 159: 3.42 0.67 -4.27; O 93: 3.77 -0.01 -1.45; O 153: 0.92 3.50 -2.65; O 84: -1.94 2.66 -3.72; Zn 66: -3.47 -1.44 -0.25; Zn 65: -1.48 1.48 3.16; In 0: 3.75 1.12 0.34; Zn 49: -2.83 -1.19 2.50", "about_this_form": ["Its H is bonded as at charge +1, and metals nearby trap the two further electrons. Except in Ga-rich films with no In, such forms nearly always lie over their site's form at +1 in HSE06, even with the Fermi level at the conduction edge."], "atoms": [{"line": "O 1s of atom 163", "is": "the most changed O within 4 Å", "neighbours_(and_how_many_O_each_metal_has)": "Ga at 1.86 Å (4 O), Zn at 1.92 Å (4 O), Zn at 2.05 Å (5 O)", "from_the_defect_Å": 2.64, "in_the_perfect_film": "Ga at 1.90 Å (4 O), Zn at 1.96 Å (4 O), Zn at 2.08 Å (4 O), Zn at 2.14 Å (4 O)", "moved_from_there_Å": 0.34, "initial-state_shift_in_r²SCAN_eV": -0.42, "of_which_the_change_from_the_perfect_film_eV": -0.66, "shift_with_the_hole_eV": {"r²SCAN": -0.38, "LAK": -0.39, "HSE06": -0.4}}, {"line": "Ga 2p of atom 44", "is": "the nearest metal to an H on metal", "neighbours": "O at 1.82, 1.91 and 1.95 Å; H at 1.57 Å; nearest metal Zn at 2.97 Å", "from_the_defect_Å": 1.57, "in_the_perfect_film": "O at 1.80, 1.81, 1.84 and 1.92 Å; nearest metal In at 2.92 Å", "moved_from_there_Å": 0.33, "initial-state_shift_in_r²SCAN_eV": 0.27, "of_which_the_change_from_the_perfect_film_eV": 0.23, "shift_with_the_hole_eV": {"r²SCAN": 0.07, "LAK": 0.09, "HSE06": 0.06}}, {"line": "In 3d of atom 26", "is": "a metal with a share of the trapped electrons", "neighbours": "O at 2.14, 2.15 and 2.24 Å; nearest metal Zn at 2.52 Å", "from_the_defect_Å": 1.83, "in_the_perfect_film": "O at 2.05, 2.07, 2.11, 2.14 and 2.25 Å; nearest metal Zn at 3.17 Å", "moved_from_there_Å": 0.42, "s_electrons_gained_in_r²SCAN": 0.22, "initial-state_shift_in_r²SCAN_eV": -0.05, "of_which_the_change_from_the_perfect_film_eV": 0.19, "shift_with_the_hole_eV": {"r²SCAN": -0.52, "LAK": -0.54, "HSE06": -0.53}}, {"line": "Zn 2p of atom 70", "is": "a metal with a share of the trapped electrons", "neighbours": "O at 1.93, 2.00 and 2.08 Å; nearest metal In at 2.52 Å", "from_the_defect_Å": 1.8, "in_the_perfect_film": "O at 1.93, 1.94, 1.95 and 2.05 Å; nearest metal Zn at 2.88 Å", "moved_from_there_Å": 0.32, "s_electrons_gained_in_r²SCAN": 0.05, "initial-state_shift_in_r²SCAN_eV": 0.27, "of_which_the_change_from_the_perfect_film_eV": 0.44, "shift_with_the_hole_eV": {"r²SCAN": -0.13, "LAK": -0.18, "HSE06": -0.18}}], "other_atoms_within_4_Å": {"columns": "the atom (and its neighbours), its distance from the defect in Å, its initial-state shift in r²SCAN, and the change in that from the perfect film, in eV", "rows": ["Zn 57 (3 O and 1 H, was 4 O) 2.13 0.48 0.52", "Ga 45 (4 O) 2.50 -0.40 -0.06", "O 140 (InZn2, was In2Zn2) 2.51 -0.20 -0.06", "O 106 (In2Zn, was InGaZn) 2.52 -0.46 -0.51", "O 82 (In2Ga) 2.53 -0.34 -0.13", "O 123 (InGa2) 2.71 -0.23 -0.33", "In 22 (5 O) 2.78 0.26 0.30", "O 77 (InZn2, was In2Zn2) 2.80 -0.37 -0.09", "In 7 (4 O) 2.86 0.32 -0.04", "O 116 (InGaZn) 2.93 0.04 0.17", "O 89 (In2Ga) 2.96 0.02 -0.04", "O 135 (In2Ga2) 3.08 0.68 0.12", "O 119 (In3) 3.11 -0.33 -0.15", "O 100 (InGaZn) 3.24 0.02 0.30", "O 108 (Ga2Zn2, was InGa2Zn) 3.34 -0.47 -0.55", "O 79 (Zn4) 3.37 -0.28 0.10", "Zn 58 (4 O) 3.39 -0.18 -0.13", "O 129 (In2GaZn) 3.50 -0.14 -0.06", "O 159 (In3Zn) 3.56 -0.02 -0.25", "O 93 (In3) 3.66 -0.64 -0.27", "O 153 (In3Zn) 3.70 -0.27 -0.21", "O 84 (In2Ga) 3.76 -0.19 -0.07", "Zn 66 (3 O, was 4 O) 3.77 0.71 0.36", "Zn 65 (5 O, was 4 O) 3.79 -0.14 -0.45", "In 0 (6 O, was 5 O) 3.93 -0.55 -0.53", "Zn 49 (4 O) 3.96 -0.07 -0.03"]}, "initial-state_shifts_in_r²SCAN_of_the_cell's_95_O": {"mean_change_from_the_perfect_film_of_the_18_within_4_Å_eV": -0.15, "greatest_eV": {"here": 0.68, "at_the_same_sites_in_the_perfect_film": 0.69}, "number_over_+0.8_eV": {"here": 0, "at_the_same_sites_in_the_perfect_film": 0}}, "rough_addition_to_the_shifts_beside_the_defect_if_it_were_alone,_with_no_background_or_free_carriers,_as_a_point_charge_in_the_film's_calculated_static_permittivity_eV": -0.2, "mean_seconds_for_one_hole_on_16_vCPUs,_with_the_last_two_starting_from_r²SCAN's_orbitals": {"the start in PBEsol": 218, "r²SCAN": 352, "LAK": 495, "HSE06": 2416}, "run_times": ["r²SCAN ground state, with core levels and field gradients, in VASP, 2 runs (168 atoms): 425 to 562 s each on 16 vCPUs (Intel Xeon).", "single points with a core hole in r²SCAN, then LAK, then HSE06, in VASP, 4 runs (168 atoms): 2,722 to 3,761 s each on 16 vCPUs (AMD EPYC, Intel Xeon).", "LAK ground state, with core levels and field gradients, in VASP (168 atoms): 774 s on 16 vCPUs (Intel Xeon).", "HSE06 ground state, with core levels and field gradients, in VASP (168 atoms): 4,011 s on 16 vCPUs (Intel Xeon)."]}